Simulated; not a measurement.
{"formula": "Sc2IrGa8", "space_group": "P4/mmm", "property": "plasma frequency and Fermi velocity", "method": {"name": "r²SCAN", "program": "The DFT code and BoltzTraP2 26.3.1", "known_error": "In our tests on 28 metals, its plasma frequencies missed the measured ones by 13% in the median and were mostly too high, most of all in the magnets Fe and FeSn, at 1.7 and 2.6 times the measured."}, "notes": ["BoltzTraP2 interpolated the bands from 702 irreducible k-points. The sums over the Fermi surface are at 300 K, without spin–orbit coupling. The plasma frequency is Drude's, unscreened. All electrons are taken to have one mean free path λ, which isn't calculated. Correlations that make electrons heavier are left out."], "values": {"plasma_frequency_eV": 5.14, "rms_fermi_velocity_1e5_m_per_s": 7.41, "resistivity_times_mean_free_path_1e-16_ohm_m2": 14.5, "lowest_plasma_frequency_eV": 4.14, "highest_plasma_frequency_eV": 5.58, "resistivity_times_mean_free_path_along_best_axis_1e-16_ohm_m2": 12.7, "resistivity_times_mean_free_path_along_worst_axis_1e-16_ohm_m2": 20.3}, "structure": {"cell": {"a": 4.166, "c": 10.764}, "sites": [["Sc", "2g", 0, 0, 0.3123], ["Ir", "1a", 0, 0, 0], ["Ga", "2e", 0, 0.5, 0.5], ["Ga", "2h", 0.5, 0.5, 0.3084], ["Ga", "4i", 0, 0.5, 0.1298]], "relaxed_in": "r²SCAN", "starting_structure": "a calculated one from the Alexandria database"}, "ground_state": {"method": "r²SCAN", "program": "dft", "energy_above_hull_meV_per_atom": 1, "magnetic_order": "none"}, "notes_on_the_results": {"notes": ["The plasma frequency is 5.58 eV in the ab plane and 4.14 along c, with a root mean square of 5.14.", "The resistivity times λ is 12.7 × 10⁻¹⁶ Ω m² in the ab plane and 20.3 along c, with a harmonic mean of 14.5."]}, "run_times": {"this_property": ["r²SCAN single point with band energies (11 atoms, 256 k-points, bands at 50 k-points): 14 s on 4 vCPUs (AMD EPYC).", "r²SCAN single point with band energies, 6 runs (11 atoms, 256 k-points): from 8 s (bands at 126 k-points) to 52 s (bands at 702 k-points) on 16 vCPUs, summing to 2.5 min.", "BoltzTraP2, band interpolation and Boltzmann transport, 4 runs (11 atoms, 6 bands): from 5 s (50 irreducible k-points) to 8 s (702 irreducible k-points) on 4 vCPUs (AMD EPYC), summing to 25 s.", "Together these used 43 vCPU-minutes."]}}